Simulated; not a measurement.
{"formula": "La2YPt2", "space_group": "P4/mbm", "property": "electric field gradients and quadrupole couplings", "method": {"name": "r²SCAN", "program": "dft", "known_error": "These runs use's own PAW data, which differ from the ground state's."}, "notes": ["The gradients are for atoms at rest. Vzz is the tensor's principal value of largest size. A coupling is the size of eQVzz/h, for the isotope's tabulated quadrupole moment Q (Stone, IAEA, INDC(NDS)-0833, 2021).", "Spin–orbit coupling is left out, which can move the gradients at and beside Pt. In our tests it moved some heavy elements' by next to nothing, and Bi's in Bi₂Se₃ by over half.", "We haven't compared a gradient at Pt with measurement, so the known error doesn't cover it."], "caution": "Some of these results are doubtful; see the notes after them.", "values": {"sites": {"La": {"Vzz_1e21_V_per_m2": 7.3, "asymmetry": 0.98, "isotope": "139La", "quadrupole_coupling_size_MHz": 36.4, "highest_NQR_line_MHz": 7.0}, "Y": {"Vzz_1e21_V_per_m2": 5.48, "asymmetry": 0.0}, "Pt": {"Vzz_1e21_V_per_m2": 12.9, "asymmetry": 0.92, "Vzz_axis": "along c"}}}, "structure": {"cell": {"a": 7.943, "c": 4.145}, "sites": [["La", "4g", 0.1638, 0.6638, 0], ["Y", "2b", 0, 0, 0.5], ["Pt", "4h", 0.3604, 0.8604, 0.5]], "relaxed_in": "r²SCAN", "starting_structure": "a calculated one from the Open Quantum Materials Database"}, "ground_state": {"method": "r²SCAN", "program": "dft", "energy_above_hull_meV_per_atom": 54, "magnetic_order": "none"}, "notes_on_the_results": {"notes": ["By Löwdin's projections in the DFT code, Pt's d orbitals hold 9.02 electrons, and dxy + dx²−y² − (dxz + dyz)/2 − dz² is −0.01, with z along the axis of Vzz. These counts move charge from anions to cations, so they compare only between sites with like neighbours, and to about 0.03 electron. A positive imbalance makes Vzz more positive, but uneven p orbitals, which aren't counted, often outweigh it.", "The gradient at Pt is what is left of large parts that cancel.", "At La and Y, a coarser mesh of k-points may change the gradient by up to a quarter, or by 0.04 × 10²¹ V/m² where it is small.", "Where the asymmetry is near 1, Vzz's sign and axis say little."]}, "run_times": {"this_property": ["r²SCAN single point with electric field gradients (10 atoms, 1,536 k-points): 1.9 min on 4 vCPUs (Intel Xeon).", "r²SCAN single point with electric field gradients on a coarser k-mesh as a check (10 atoms, 704 k-points): 89 s on 4 vCPUs (Intel Xeon).", "r²SCAN single point (10 atoms, 350 k-points): 31 s on 4 vCPUs (AMD EPYC).", "Together these used 15 vCPU-minutes."]}}